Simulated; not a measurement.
{"material": "amorphous SiO₂/largely crystalline HfO₂ with an oxide layer of 75% Ho and 25% U", "family": "dipole layers between amorphous silica and largely crystalline hafnia", "design": {"dopant": "U", "codopant": "Ho", "share": 75}, "added_cations_1e14_per_cm2": {"Ho": 5.44, "U": 1.81}, "method": "Learned potentials made this structure. NEP89 quenched the two films, and PET-MAD relaxed them, and then, with every mass set to 25 u, melted the middle of the stack at 5000 K, held it at 3200 K for 4.5 ps, cooled it to 1400 K in 9 ps and then to 100 K, and relaxed it. r²SCAN in our DFT code at 500 eV (PAW, Γ point, dipole correction) then relaxed it for up to 12 steps, towards 0.12 eV/Å. Atoms tagged 0 stayed where the potentials put them, and those tagged 2 moved as one body. The undoped stacks' and crystalline oxides' values were calculated beforehand in our DFT code, with the same PAW files. A threshold shift is the vacuum step of a blank, which is the same stack with a layer of HfO₂, less this stack's. The learned potential is poor for open 4f shells, so it melted Y in place of Ho, and only the DFT relaxation tells the two apart. There Ho is trivalent, with its 4f electrons held in the core, so their levels are left out of the gap.", "check_against_measurements": "This method missed its check: for six elements, differences between mean shifts were 0.32 V off, where 0.25 was allowed and predicting no change gives 0.44. That supports a large change's direction, and not its size. The other quantities are unchecked. No measured shift was compared for Ho. No measured shift was compared for U.", "limits": "There is no silicon channel, gate metal or fixed charge, and the layer was put at the interface by hand. The potentials have no explicit long-range electrostatics. PET-MAD's energies favour large dipoles more than r²SCAN's do, so it probably exaggerates differences between layers. The slab's free faces can set its gap. The melt's height is fixed by an assumed volume for each oxide, which the added thickness mostly repeats.", "note": "This is one small glass. Its step scatters from glass to glass by 0.6 to 1.2 V, depending on the layer, so only the mean of many is a prediction. A state's shares are as our DFT code divides it among the atoms, and another division would give other shares.", "caution": "Some of these results are doubtful; see the notes after them.", "zero_of_the_shifts": "The blank only adds HfO₂ to HfO₂, which should shift nothing, yet its vacuum step lies 0.26 ± 0.05 V from that of the stack with no layer, for an unknown cause. So the zero of these shifts is unsure by about that much, and those from the blank were mostly more negative than the measured ones. This layer's mean shift is negative from the blank and positive from the stack with no layer, so the calculation doesn't show which way it moves a threshold.", "threshold_shift_of_all_cells_V": {"mean": -0.225, "standard_error": 0.073, "cells": 126, "mean_from_the_stack_with_no_layer": 0.042}, "r2SCAN": {"vacuum_step_hafnia_less_silica_eV": -1.633, "slab_gap_eV": 2.078, "highest_filled_state_shares": {"O": 0.95, "Si": 0.03, "Hf": 0.0, "Ho": 0.01, "U": 0.0}, "lowest_empty_state_shares": {"O": 0.11, "Si": 0.0, "Hf": 0.0, "Ho": 0.0, "U": 0.88}, "threshold_shift_V": 0.282, "largest_force_left_eV_per_angstrom": 0.087, "dopants": {"Ho": {"effective_coordination_number": 5.35, "oxygen_bond_angstrom": 2.251, "share_of_its_oxygens_on_Si": 0.29, "share_of_its_oxygens_on_Hf": 0.75}, "U": {"effective_coordination_number": 4.03, "oxygen_bond_angstrom": 1.992, "share_of_its_oxygens_on_Si": 0.1, "share_of_its_oxygens_on_Hf": 0.7}}, "Si_O_Si_bridges": 42, "oxygens_on_one_Si": 12, "O_O_bonds": 0}, "structure_from_the_learned_potentials": {"cell_angstrom": [10.5, 10.5, 29.0], "elements": "O O O O Si O O Si O Si O Si O O O O O Si Si O O Si Si Si O Si O O O Si O O O Si Si O O O Si O Si O O Si O Si O O Si O O O O O Si O O O O O O Si O Si Si O O O Si O O Si O O Hf O O O O O Hf O Hf Hf O O O Hf Hf O Hf Hf O O Hf Hf O O O O O O O O O Hf O O Hf Hf O O O O O O O Hf O O O Hf Hf Hf O Hf Hf O O O Hf O O O Hf O O O Hf O Hf O Hf O O O O O O O Ho Ho O Ho O Ho O O O U O Ho O O U Ho O", "tags": "11101010110011101010101001111111010100000111000000000001100111001111000111221212221211212222211111112212122121221211212111211122221221122111212211111111111111111111111", "positions_angstrom": [[2.409, 6.446, 11.185], [7.933, 8.26, 9.6], [1.545, 0.744, 12.247], [5.884, 2.443, 5.364], [1.007, 2.062, 11.438], [0.564, 1.267, 5.279], [7.488, 1.618, 12.087], [8.22, 1.629, 8.164], [8.761, 5.862, 9.042], [1.685, 5.599, 9.951], [4.979, 0.571, 7.13], [3.121, 4.092, 7.547], [5.591, 1.126, 14.36], [0.658, 9.169, 9.871], [4.438, 7.458, 12.783], [8.508, 2.124, 5.125], [9.272, 9.27, 11.926], [9.2, 8.319, 5.742], [1.495, 8.288, 8.862], [8.0, 7.351, 5.136], [5.675, 0.837, 9.755], [5.835, 0.018, 8.383], [4.018, 6.499, 11.554], [1.862, 1.843, 8.642], [3.276, 1.653, 5.496], [4.413, 7.856, 8.906], [8.473, 1.991, 9.696], [2.881, 4.851, 9.05], [8.943, 6.751, 11.444], [1.487, 7.802, 14.824], [8.37, 4.156, 11.142], [1.068, 6.731, 9.031], [7.012, 6.582, 7.413], [9.222, 5.414, 10.526], [3.934, 6.487, 6.034], [3.046, 8.59, 9.33], [9.583, 1.3, 7.361], [5.411, 6.386, 5.34], [4.66, 1.943, 6.314], [0.157, 7.94, 5.092], [6.974, 6.236, 5.811], [2.112, 3.265, 11.727], [3.175, 1.434, 9.567], [8.543, 2.518, 11.229], [1.915, 0.639, 7.55], [9.534, 1.0, 5.758], [1.792, 3.168, 7.679], [2.84, 7.321, 5.175], [8.152, 7.243, 8.373], [7.395, 0.229, 7.976], [2.162, 9.77, 5.289], [4.149, 7.168, 7.476], [7.429, 4.682, 5.493], [3.195, 5.057, 6.259], [1.643, 8.293, 5.672], [4.663, 2.776, 11.186], [4.808, 6.878, 10.157], [9.048, 9.944, 5.49], [7.467, 2.858, 7.406], [4.265, 5.013, 12.128], [0.304, 4.904, 10.514], [3.671, 3.522, 12.23], [4.41, 3.12, 7.403], [1.981, 0.748, 5.904], [4.394, 1.304, 10.615], [0.772, 1.93, 9.817], [5.537, 8.969, 8.627], [9.996, 2.328, 11.947], [7.337, 3.072, 5.798], [9.196, 7.953, 7.344], [1.437, 8.235, 7.269], [8.23, 8.264, 11.219], [7.339, 8.501, 20.216], [0.385, 8.833, 20.281], [2.184, 0.547, 23.48], [0.432, 6.945, 23.904], [0.464, 5.63, 19.124], [2.188, 9.793, 21.896], [1.502, 10.43, 18.124], [5.685, 9.801, 21.892], [9.183, 0.548, 23.478], [5.685, 7.274, 22.093], [9.024, 9.674, 19.827], [5.684, 0.55, 23.476], [7.87, 5.921, 19.237], [1.369, 1.491, 15.841], [5.684, 2.024, 22.086], [0.162, 2.994, 16.673], [7.436, 8.387, 22.376], [7.435, 4.505, 23.849], [5.684, 5.8, 23.481], [0.436, 3.133, 22.378], [3.936, 4.504, 23.852], [2.78, 5.295, 17.91], [7.328, 7.495, 18.087], [2.282, 9.344, 19.652], [3.657, 0.031, 16.096], [4.055, 8.586, 20.311], [1.66, 2.866, 18.074], [6.472, 1.628, 17.096], [0.434, 4.503, 23.849], [9.185, 7.269, 22.083], [0.394, 3.339, 20.342], [7.438, 6.947, 23.903], [5.092, 5.419, 15.067], [7.435, 3.137, 22.375], [2.184, 7.266, 22.09], [7.271, 3.663, 15.029], [3.933, 8.385, 22.38], [2.068, 4.181, 19.594], [7.435, 9.755, 23.851], [0.433, 9.752, 23.846], [6.759, 9.312, 14.352], [2.185, 2.016, 22.088], [9.265, 3.528, 18.091], [0.283, 7.947, 16.036], [3.932, 6.946, 23.908], [5.607, 9.896, 19.757], [9.186, 2.019, 22.088], [7.279, 0.581, 19.764], [5.42, 6.692, 18.398], [1.203, 6.531, 17.451], [3.934, 3.136, 22.378], [4.34, 6.085, 16.838], [6.203, 9.218, 17.981], [2.872, 1.226, 17.465], [2.184, 5.796, 23.481], [5.684, 4.552, 21.894], [3.934, 1.696, 23.904], [3.936, 9.754, 23.853], [9.278, 4.606, 19.776], [7.433, 1.698, 23.901], [9.182, 9.796, 21.893], [3.899, 0.376, 19.074], [8.009, 1.902, 18.353], [9.185, 4.546, 21.892], [0.434, 1.694, 23.907], [9.601, 0.712, 18.752], [6.388, 0.097, 12.715], [3.892, 3.602, 20.144], [9.184, 5.799, 23.475], [2.21, 7.887, 18.356], [0.435, 8.382, 22.375], [2.187, 4.545, 21.896], [1.939, 9.221, 14.198], [4.464, 0.323, 11.952], [2.48, 6.819, 15.714], [7.648, 7.013, 16.126], [9.232, 1.588, 16.452], [5.483, 4.384, 17.385], [2.962, 0.853, 14.136], [5.797, 4.757, 19.556], [0.107, 4.952, 16.085], [0.836, 9.048, 12.0], [9.048, 8.666, 18.057], [10.308, 10.191, 16.833], [6.805, 8.745, 11.862], [7.515, 6.308, 13.536], [7.538, 3.323, 20.016], [6.057, 7.232, 14.287], [3.761, 2.935, 13.714], [5.761, 10.198, 16.091], [3.933, 2.654, 16.291], [4.975, 7.902, 15.781], [5.607, 3.166, 15.554], [9.349, 6.297, 14.856], [0.57, 7.122, 13.659]]}, "structure_after_r2SCAN": {"cell_angstrom": [10.5, 10.5, 29.0], "elements": "O O O O Si O O Si O Si O Si O O O O O Si Si O O Si Si Si O Si O O O Si O O O Si Si O O O Si O Si O O Si O Si O O Si O O O O O Si O O O O O O Si O Si Si O O O Si O O Si O O Hf O O O O O Hf O Hf Hf O O O Hf Hf O Hf Hf O O Hf Hf O O O O O O O O O Hf O O Hf Hf O O O O O O O Hf O O O Hf Hf Hf O Hf Hf O O O Hf O O O Hf O O O Hf O Hf O Hf O O O O O O O Ho Ho O Ho O Ho O O O U O Ho O O U Ho O", "tags": "11101010110011101010101001111111010100000111000000000001100111001111000111221212221211212222211111112212122121221211212111211122221221122111212211111111111111111111111", "positions_angstrom": [[2.386, 6.444, 11.155], [7.91, 8.266, 9.59], [1.489, 0.866, 12.163], [5.884, 2.443, 5.364], [0.965, 2.185, 11.367], [0.564, 1.267, 5.279], [7.47, 1.672, 12.069], [8.22, 1.629, 8.164], [8.751, 5.872, 9.037], [1.635, 5.644, 9.925], [4.979, 0.571, 7.13], [3.121, 4.092, 7.547], [5.421, 1.189, 14.158], [0.636, 9.328, 9.78], [4.351, 7.546, 12.699], [8.508, 2.124, 5.125], [9.19, 9.331, 11.903], [9.2, 8.319, 5.742], [1.463, 8.356, 8.851], [8.0, 7.351, 5.136], [5.677, 0.836, 9.764], [5.835, 0.018, 8.383], [3.984, 6.546, 11.484], [1.862, 1.843, 8.642], [3.276, 1.653, 5.496], [4.386, 7.879, 8.888], [8.473, 2.013, 9.694], [2.826, 4.914, 9.005], [8.944, 6.785, 11.445], [1.429, 7.954, 14.583], [8.303, 4.208, 11.119], [0.968, 6.829, 9.106], [7.012, 6.582, 7.413], [9.197, 5.439, 10.518], [3.934, 6.487, 6.034], [3.018, 8.601, 9.335], [9.583, 1.3, 7.361], [5.411, 6.386, 5.34], [4.66, 1.943, 6.314], [0.157, 7.94, 5.092], [6.974, 6.236, 5.811], [2.1, 3.374, 11.579], [3.158, 1.449, 9.55], [8.51, 2.58, 11.209], [1.915, 0.639, 7.55], [9.534, 1.0, 5.758], [1.792, 3.168, 7.679], [2.84, 7.321, 5.175], [8.152, 7.243, 8.373], [7.395, 0.229, 7.976], [2.162, 9.77, 5.289], [4.149, 7.168, 7.476], [7.429, 4.682, 5.493], [3.195, 5.057, 6.259], [1.643, 8.293, 5.672], [4.662, 2.797, 11.125], [4.805, 6.899, 10.114], [9.048, 9.944, 5.49], [7.467, 2.858, 7.406], [4.313, 5.067, 12.017], [0.266, 4.921, 10.494], [3.653, 3.609, 12.095], [4.41, 3.12, 7.403], [1.981, 0.748, 5.904], [4.372, 1.321, 10.577], [0.732, 1.969, 9.77], [5.519, 8.981, 8.625], [9.976, 2.468, 11.933], [7.337, 3.072, 5.798], [9.196, 7.953, 7.344], [1.437, 8.235, 7.269], [8.19, 8.279, 11.2], [7.173, 8.64, 19.907], [0.194, 8.974, 19.968], [1.992, 0.696, 23.161], [0.24, 7.094, 23.585], [0.268, 5.788, 18.818], [1.996, 9.942, 21.576], [1.319, 10.577, 17.858], [5.493, 9.95, 21.573], [8.992, 0.697, 23.159], [5.493, 7.423, 21.774], [8.846, 9.827, 19.512], [5.492, 0.7, 23.157], [7.702, 6.063, 18.936], [1.218, 1.594, 15.57], [5.492, 2.173, 21.767], [-0.014, 3.132, 16.332], [7.244, 8.536, 22.057], [7.243, 4.654, 23.53], [5.492, 5.949, 23.162], [0.244, 3.282, 22.059], [3.744, 4.653, 23.533], [2.599, 5.436, 17.637], [7.178, 7.638, 17.806], [2.092, 9.474, 19.355], [3.498, 0.135, 15.925], [3.877, 8.735, 19.995], [1.452, 3.021, 17.763], [6.305, 1.74, 16.821], [0.243, 4.652, 23.53], [8.993, 7.418, 21.764], [0.205, 3.488, 20.025], [7.246, 7.096, 23.584], [5.017, 5.563, 14.844], [7.244, 3.286, 22.056], [1.993, 7.415, 21.77], [7.099, 3.675, 14.777], [3.742, 8.534, 22.06], [1.885, 4.328, 19.286], [7.243, 9.904, 23.532], [0.241, 9.902, 23.527], [6.702, 9.435, 14.242], [1.993, 2.165, 21.769], [9.108, 3.679, 17.76], [0.168, 8.094, 15.735], [3.741, 7.095, 23.589], [5.421, 10.057, 19.471], [8.994, 2.168, 21.769], [7.114, 0.724, 19.447], [5.269, 6.81, 18.132], [1.023, 6.661, 17.16], [3.742, 3.286, 22.058], [4.179, 6.217, 16.593], [6.023, 9.327, 17.731], [2.691, 1.379, 17.236], [1.992, 5.946, 23.162], [5.492, 4.701, 21.575], [3.742, 1.845, 23.585], [3.744, 9.904, 23.534], [9.103, 4.742, 19.46], [7.242, 1.847, 23.582], [8.99, 9.946, 21.574], [3.731, 0.558, 18.818], [7.857, 2.048, 18.048], [8.994, 4.695, 21.572], [0.243, 1.843, 23.588], [9.448, 0.864, 18.451], [6.33, 0.15, 12.606], [3.708, 3.749, 19.829], [8.992, 5.948, 23.156], [2.019, 8.016, 18.07], [0.244, 8.532, 22.056], [1.995, 4.694, 21.577], [1.906, 9.368, 13.994], [4.374, 0.329, 11.883], [2.382, 6.951, 15.465], [7.588, 7.144, 15.832], [9.072, 1.709, 16.146], [5.292, 4.486, 17.141], [2.888, 0.96, 13.983], [5.631, 4.891, 19.272], [-0.054, 5.112, 15.752], [0.767, 9.228, 11.881], [8.875, 8.834, 17.731], [10.163, 10.353, 16.545], [6.742, 8.702, 11.844], [7.393, 6.307, 13.36], [7.361, 3.472, 19.694], [6.012, 7.338, 14.111], [3.659, 3.057, 13.59], [5.578, 10.31, 15.895], [3.76, 2.764, 16.061], [4.9, 8.022, 15.596], [5.434, 3.263, 15.316], [9.32, 6.475, 14.484], [0.553, 7.301, 13.378]]}, "notes_on_the_results": {"known_limit": "Where our DFT code holds a lanthanide's 4f shell in the core, it uses pslibrary's PAW files with an added f projector. That projector was set by agreement with VASP, so a repeat in VASP isn't wholly independent. "}, "run_times": ["melt and quench of 2 cells with the learned potential PET-MAD, 64 runs (167 atoms): 2,405 to 5,706 s each on 4 vCPUs (AMD EPYC, Intel Xeon).", "r²SCAN relaxation in our DFT code, 128 runs (167 atoms): 357 to 2,439 s each on 16 vCPUs (AMD EPYC, Intel Xeon).", "HSE06 single point in our DFT code, 4 runs (167 atoms): 671 to 1,507 s each on 16 vCPUs (AMD EPYC, Intel Xeon)."]}